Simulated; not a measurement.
{"series": "the O 1s line of O that is bonded to two Hf and two W at an interface, from that of the amorphous HfO₂ there, by the stack", "what_changes": "the stack, and the atom's own place and strain", "about": "These values are gathered from the members' own records, and the series may have further members that aren't given here. A pair of members is compared in the methods that have both. The methods disagree on it if two put it in opposite orders, each by more than any stated margin, and it's otherwise too close to tell if one is within that margin. Signs are counted likewise. A percentage is null where the mean size is within the margin. Agreement between methods doesn't show that they're right.", "quantities": [{"quantity": "its shift, in eV", "methods_and_checks": ["XPS binding energies by ΔSCF in VASP 6.6.1, with plane waves to 420 eV and PAW potentials, in the meta-GGA r²SCAN, the meta-GGA LAK and the GGA PBEsol, each self-consistent. A binding energy is the total energy with one core electron taken from one atom, less the ground state's, with the atoms held. The valence electrons relax about the hole. The hole is spherical and has no spin, and the other core electrons are frozen, so there are no multiplets, spin–orbit splittings, satellites or widths. The structures were relaxed beforehand in our DFT code's r²SCAN. The runs have the one k-point (¼, ¼, 0), 0.2 eV of Gaussian smearing and no spin. The electron goes to the Fermi level, so the cell stays neutral. The hole's periodic images are removed by this study's own model of a Gaussian charge between grounded plates, with the oxide's calculated optical permittivity. The metal's electrons screen the hole, partly on its own atom, whose gain is counted in the bands within about 1 eV of the Fermi level. Holes are made only in the metal and within about 5.5 Å of it, since in so small a cell a further one and its images can pull the oxide's conduction band down to the Fermi level. Each binding energy is calculated as a difference from the same line in a gas, and put on an absolute scale by the measured O 1s at 539.9 eV in H₂O (as given in Huang, J. Chem. Theory Comput., 20, 7990, 2024). A shift uses no measured value. Against measurements, this study's HSE06 values (r²SCAN's at metals) were off on average by 0.32 eV (28.4%) in 55 shifts of atoms at interfaces or defects (with the right sign in 50 of the 51 of 0.3 eV or more), 0.33 eV (12.1%) in 16 shifts between layers (with the right sign in 16 of the 16 of 0.3 eV or more) and 0.42 eV (42% of a typical shift of 1 eV) in 38 lines counted from another element's or from a metal's Fermi level. Our marks are 25% with nine right signs in ten for each of the first two groups, and 0.5 eV for the third. By those, the first misses. Without GeO₂'s values, whose miss led us to change Ge's PAW file, the first group was 0.29 eV (26.6%) off, and the first misses. 49 more measured values have no calculated one. A measured peak's assignment to a bonding is itself often inferred, and some were measured on another shell, as Ga's and Ge's 3d. Of the shifts in the first two groups, O's 12 were 0.50 eV (32.1%) off. As a test of the frozen core, HSE06's shifts between gas molecules were set against all-electron ΔSCF in PySCF: O 1s was, on average over 15 shifts, 0.02 eV (1%) off. Each value is one atom's, in one small model, and atoms of one bonding differ by a few tenths of an eV in a glass. The core is frozen but for the hole."], "members": [{"member": "O140 in a stack of amorphous HfO₂ between W(110) electrodes with 6.2 more O per nm², 1.6 Å into the amorphous HfO₂ from the electrode's outer plane at interface 1", "note": "At a gate the oxide's mean line has the screening of up to three holes, which the metal screens unevenly, so it's uncertain by a few tenths of an eV.", "r²SCAN": -0.47, "LAK": -0.52, "PBEsol": -0.33}, {"member": "O163 in a stack of amorphous HfO₂ between W(110) electrodes, 1.6 Å into the amorphous HfO₂ from the electrode's outer plane at interface 2", "note": "In r²SCAN this glass's bands lie about 0.3 eV lower in its middle than near its faces, which a charged defect feels. At a gate the oxide's mean line has the screening of up to three holes, which the metal screens unevenly, so it's uncertain by a few tenths of an eV.", "r²SCAN": 0.13, "LAK": 0.05, "PBEsol": 0.28}], "agreement": {"margin": 0.1, "all methods": {"on_each_member's_sign": {"agree": 1, "disagree": 0, "too_close_to_tell": 1}, "on_each_pair's_order": {"agree": 1, "disagree": 0}}, "LAK against r²SCAN": {"on_each_member's_sign": {"agree": 1, "disagree": 0, "too_close_to_tell": 1}, "on_each_pair's_order": {"agree": 1, "disagree": 0}, "mean_difference": -0.065, "mean_absolute_difference_as_percent_of_the_mean_size": 21.7, "mean_absolute_difference_in_changes_between_members_as_percent_of_their_mean_size": 5.0}, "PBEsol against r²SCAN": {"on_each_member's_sign": {"agree": 2, "disagree": 0}, "on_each_pair's_order": {"agree": 1, "disagree": 0}, "mean_difference": 0.145, "mean_absolute_difference_as_percent_of_the_mean_size": 48.3, "mean_absolute_difference_in_changes_between_members_as_percent_of_their_mean_size": 1.7}}}]}